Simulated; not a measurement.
{"material": "amorphous Mg₀.₉Ca₀.₁O₁ on 4H-SiC", "family": "amorphous insulators on GaN and silicon carbide", "design": {"channel": "4H-SiC", "host": "Mg", "guest": "Ca", "share": 0.1, "nitrogen": 0}, "what": "one cell of amorphous Mg₀.₉Ca₀.₁O₁", "formula": "Ca7Mg58O65", "method": "Quenched from the melt with the learned potential PET-MAD, which also gave the vibrations, and relaxed with its cell in r²SCAN (our DFT code). The gap with vibrations is from one snapshot, so its difference from the gap at rest is noisy. A gap is at Γ. It passes over one filled level for every 20 anions, and up to as many empty ones that are spread over fewer than ten atoms. The optical permittivity is from r²SCAN in VASP.", "check_against_measurements": {"summary": "Barriers for holes were compared with 18 photoemission values from three groups, mostly of simple oxides on GaN. A change of insulator within one group's values was 0.63 eV off, against 1.03 eV for predicting no change, but among the metal oxides alone it was hardly better than predicting no change. Barriers for electrons failed the same check (1.6 eV off, no better than no change), and oxynitrides, the interface's own dipole and the other properties are unchecked.", "properties": {"barrier for holes": {"bar": "missed, with an error in a change of 0.63 eV, where 0.5 was allowed and predicting no change gives 1.03", "least_change_taken_as_resolved": "0.65 eV"}}, "failed": {"barrier for electrons": "an error in a change of 1.63 eV, against a bar of 0.50 and 1.60 for predicting no change"}}, "known_limit": "Against 12 measured cases on GaN and SiC, ten of this method's conduction edges were within about 0.8 eV, as often high as low. MgO's was about 3 eV too low, and that of an oxide of Al and Ti 1.5 eV too high. So a change in the barrier for electrons between insulators was no better than predicting none.", "caveats": ["By our own rule, a cell is partly crystallised if its cations' strongest Bragg peak is over half a perfect crystal's. Glassy ones have 0.15 to 0.4 of it, and some lie between.", "The hybrid's gaps of these glasses can miss those of real films by about 2 eV either way. Silica's is 9.9 eV against a measured 8.9 (Afanas'ev and Stesmans, 2000), and MgO's barriers on GaN are 2.3 eV for holes and 0.1 for electrons, against a measured 1.2 and 2.8 (Supardan and colleagues, 2019)."], "quench_ps": 14.1, "partly_crystallised": false, "density_g_cm3": 2.938, "optical_permittivity_zz": 2.965, "gap_ev": {"r2scan": 3.296, "hse06": 4.241, "dielectric_dependent_pbe0": 5.783, "dielectric_dependent_pbe0_with_vibrations": 5.727}, "cations": {"Ca": {"anions_around": 5.857, "median_bond_angstrom": 2.358}, "Mg": {"anions_around": 4.603, "median_bond_angstrom": 2.023}}, "largest_force_left_ev_angstrom": 0.028, "structure_from_learned_potential": {"lattice_angstrom": [[11.571, 0.0, 0.0], [0.0, 11.571, 0.0], [0.0, 0.0, 11.571]], "sites_fractional": [["Mg", 0.787, 0.7203, 0.7395], ["Mg", 0.5362, 0.5289, 0.5125], ["Mg", 0.4597, 0.7091, 0.397], ["Mg", 0.7147, 0.8389, 0.3627], ["O", 0.8947, 0.1887, 0.888], ["O", 0.0231, 0.1383, 0.443], ["O", 0.7008, 0.5868, 0.7752], ["O", 0.8584, 0.551, 0.0068], ["Mg", 0.2698, 0.1463, 0.6804], ["O", 0.3681, 0.5713, 0.4623], ["Mg", 0.7044, 0.5497, 0.9392], ["O", 0.9275, 0.0842, 0.1777], ["O", 0.6349, 0.8266, 0.7313], ["Mg", 0.2611, 0.6256, 0.8892], ["O", 0.8307, 0.8131, 0.872], ["O", 0.2759, 0.987, 0.8836], ["Mg", 0.9477, 0.7503, 0.5492], ["Mg", 0.6783, 0.0848, 0.394], ["Ca", 0.4404, 0.2169, 0.2636], ["O", 0.8928, 0.166, 0.6371], ["O", 0.5203, 0.6869, 0.578], ["O", 0.3162, 0.7801, 0.3177], ["Mg", 0.9392, 0.4721, 0.8813], ["O", 0.3913, 0.1357, 0.056], ["Mg", 0.7492, 0.1359, 0.9503], ["Mg", 0.9087, 0.2528, 0.4917], ["O", 0.7754, 0.7672, 0.5125], ["O", 0.7408, 0.8107, 0.1976], ["Mg", 0.7463, 0.6068, 0.4381], ["Mg", 0.8503, 0.4622, 0.1591], ["Ca", 0.3866, 0.9616, 0.5264], ["Mg", 0.8647, 0.4842, 0.6445], ["O", 0.1679, 0.4314, 0.4263], ["Mg", 0.5592, 0.0759, 0.0673], ["Mg", 0.5632, 0.6674, 0.7383], ["O", 0.026, 0.667, 0.4259], ["Mg", 0.2304, 0.1531, 0.1201], ["Mg", 0.6119, 0.8285, 0.5626], ["O", 0.3035, 0.2768, 0.5694], ["Mg", 0.5859, 0.0941, 0.6762], ["O", 0.9556, 0.4096, 0.5267], ["O", 0.4247, 0.0733, 0.6992], ["Mg", 0.3571, 0.9657, 0.0403], ["Mg", 0.9643, 0.024, 0.3394], ["Mg", 0.4158, 0.478, 0.8146], ["O", 0.0436, 0.4125, 0.7487], ["O", 0.3313, 0.4756, 0.9618], ["Mg", 0.1313, 0.3807, 0.2642], ["O", 0.6808, 0.4768, 0.1649], ["Mg", 0.8557, 0.2415, 0.2518], ["O", 0.1177, 0.1648, 0.7464], ["O", 0.9622, 0.3768, 0.2645], ["O", 0.1772, 0.528, 0.1902], ["Mg", 0.98, 0.8634, 0.8184], ["O", 0.6436, 0.6851, 0.0247], ["Mg", 0.9567, 0.2001, 0.0431], ["Mg", 0.328, 0.4709, 0.13], ["Mg", 0.4153, 0.1057, 0.8729], ["Mg", 0.9615, 0.74, 0.2797], ["Mg", 0.9777, 0.2567, 0.7599], ["O", 0.4892, 0.4628, 0.6676], ["Mg", 0.3511, 0.642, 0.6208], ["O", 0.6311, 0.0119, 0.5417], ["O", 0.7641, 0.2341, 0.398], ["O", 0.6002, 0.6133, 0.3536], ["Mg", 0.7688, 0.2219, 0.7428], ["O", 0.5053, 0.3721, 0.4064], ["Mg", 0.9715, 0.5021, 0.3869], ["O", 0.7122, 0.0675, 0.7841], ["Mg", 0.4758, 0.9488, 0.2855], ["Mg", 0.6517, 0.4317, 0.7246], ["O", 0.3427, 0.0368, 0.3487], ["O", 0.6007, 0.2124, 0.977], ["Mg", 0.6518, 0.3447, 0.0694], ["O", 0.4681, 0.3612, 0.1441], ["Ca", 0.19, 0.3654, 0.8784], ["O", 0.8139, 0.3834, 0.7733], ["Mg", 0.4928, 0.593, 0.0019], ["O", 0.5667, 0.4492, 0.9239], ["O", 0.5903, 0.0755, 0.2451], ["O", 0.4377, 0.596, 0.1641], ["O", 0.2059, 0.0238, 0.5764], ["O", 0.2074, 0.9785, 0.1275], ["O", 0.9312, 0.6421, 0.682], ["O", 0.1232, 0.2185, 0.0065], ["Mg", 0.0843, 0.6086, 0.756], ["O", 0.4302, 0.6589, 0.8421], ["Mg", 0.6123, 0.8412, 0.0766], ["O", 0.0381, 0.9534, 0.9483], ["Mg", 0.6832, 0.922, 0.8662], ["Mg", 0.1761, 0.8571, 0.9405], ["Mg", 0.5364, 0.4778, 0.2562], ["O", 0.8044, 0.9803, 0.3597], ["Ca", 0.2114, 0.1674, 0.4232], ["O", 0.8472, 0.5994, 0.2954], ["O", 0.5106, 0.9635, 0.9288], ["O", 0.0931, 0.554, 0.9208], ["O", 0.0531, 0.892, 0.2968], ["O", 0.6196, 0.2618, 0.6496], ["Mg", 0.4542, 0.3115, 0.9793], ["Mg", 0.0385, 0.9313, 0.1215], ["Ca", 0.4151, 0.8635, 0.7938], ["O", 0.1308, 0.7741, 0.7972], ["Mg", 0.2229, 0.9184, 0.289], ["O", 0.2493, 0.7322, 0.0249], ["Ca", 0.8071, 0.9872, 0.6199], ["Mg", 0.045, 0.0753, 0.6065], ["Mg", 0.107, 0.6317, 0.0713], ["O", 0.2435, 0.5469, 0.7177], ["O", 0.3209, 0.8091, 0.6259], ["O", 0.5478, 0.8554, 0.4029], ["Mg", 0.7794, 0.9859, 0.1851], ["Mg", 0.6916, 0.641, 0.2013], ["Mg", 0.8507, 0.7284, 0.021], ["O", 0.46, 0.874, 0.1383], ["Mg", 0.3365, 0.4053, 0.459], ["O", 0.2454, 0.2593, 0.2516], ["Mg", 0.1262, 0.0865, 0.8959], ["Mg", 0.4471, 0.296, 0.6654], ["Mg", 0.3557, 0.7403, 0.1582], ["O", 0.993, 0.7545, 0.1109], ["Ca", 0.2072, 0.6243, 0.3676], ["Mg", 0.12, 0.4149, 0.5913], ["O", 0.7099, 0.9879, 0.0328], ["O", 0.8137, 0.2872, 0.096], ["Mg", 0.1706, 0.8714, 0.6566], ["Mg", 0.6547, 0.3285, 0.4866], ["O", 0.7098, 0.4805, 0.5463], ["O", 0.3753, 0.276, 0.8245], ["O", 0.9898, 0.9039, 0.6408]]}, "structure_after_r2scan": {"lattice_angstrom": [[11.763, 0.08, -0.256], [0.08, 11.4, 0.031], [-0.256, 0.031, 11.514]], "sites_fractional": [["Mg", 0.7793, 0.7168, 0.725], ["Mg", 0.5329, 0.5288, 0.5106], ["Mg", 0.4606, 0.7095, 0.3977], ["Mg", 0.7114, 0.8543, 0.3793], ["O", 0.8852, 0.1812, 0.8868], ["O", 0.024, 0.1384, 0.446], ["O", 0.6934, 0.5912, 0.7764], ["O", 0.8591, 0.549, 0.0056], ["Mg", 0.2823, 0.1385, 0.6979], ["O", 0.3661, 0.5705, 0.4556], ["Mg", 0.7068, 0.5443, 0.9357], ["O", 0.9346, 0.0802, 0.1725], ["O", 0.6184, 0.8322, 0.7356], ["Mg", 0.2606, 0.621, 0.8892], ["O", 0.8271, 0.8215, 0.8539], ["O", 0.267, 0.9743, 0.8646], ["Mg", 0.9494, 0.7508, 0.5554], ["Mg", 0.6969, 0.0891, 0.3888], ["Ca", 0.4368, 0.2195, 0.2714], ["O", 0.8901, 0.1618, 0.6418], ["O", 0.5142, 0.6891, 0.5768], ["O", 0.3212, 0.7867, 0.3156], ["Mg", 0.9389, 0.4699, 0.8844], ["O", 0.3862, 0.1438, 0.0755], ["Mg", 0.7454, 0.1479, 0.9691], ["Mg", 0.9086, 0.2489, 0.4947], ["O", 0.7729, 0.7644, 0.5285], ["O", 0.7268, 0.8137, 0.2145], ["Mg", 0.7486, 0.6054, 0.4422], ["Mg", 0.8462, 0.4683, 0.1609], ["Ca", 0.3654, 0.9396, 0.5188], ["Mg", 0.877, 0.4736, 0.6477], ["O", 0.1579, 0.4449, 0.4227], ["Mg", 0.5539, 0.0749, 0.0818], ["Mg", 0.5532, 0.6676, 0.7406], ["O", 0.0231, 0.674, 0.4289], ["Mg", 0.2282, 0.1571, 0.1276], ["Mg", 0.6091, 0.8291, 0.5669], ["O", 0.2974, 0.2834, 0.5677], ["Mg", 0.5909, 0.0938, 0.6392], ["O", 0.9588, 0.4057, 0.5247], ["O", 0.4395, 0.0639, 0.6815], ["Mg", 0.359, 0.9837, 0.0193], ["Mg", 0.9746, 0.0204, 0.339], ["Mg", 0.4309, 0.4619, 0.827], ["O", 0.0309, 0.4106, 0.748], ["O", 0.3286, 0.4587, 0.9587], ["Mg", 0.1306, 0.3889, 0.2593], ["O", 0.6804, 0.4791, 0.1686], ["Mg", 0.8602, 0.2418, 0.2478], ["O", 0.1237, 0.1712, 0.7508], ["O", 0.9643, 0.3783, 0.2542], ["O", 0.1831, 0.5354, 0.1912], ["Mg", 0.9842, 0.8448, 0.8188], ["O", 0.656, 0.6931, 0.0204], ["Mg", 0.9574, 0.1973, 0.0403], ["Mg", 0.3302, 0.4836, 0.1263], ["Mg", 0.5088, 0.1261, 0.8455], ["Mg", 0.9559, 0.7424, 0.2789], ["Mg", 0.9763, 0.2495, 0.7656], ["O", 0.4886, 0.4705, 0.6714], ["Mg", 0.3472, 0.6276, 0.6223], ["O", 0.6686, 0.0036, 0.5328], ["O", 0.7699, 0.2413, 0.3914], ["O", 0.5998, 0.6115, 0.359], ["Mg", 0.7661, 0.2223, 0.7469], ["O", 0.5024, 0.3719, 0.4097], ["Mg", 0.9795, 0.5018, 0.3891], ["O", 0.6818, 0.081, 0.7898], ["Mg", 0.4713, 0.9538, 0.2878], ["Mg", 0.657, 0.4386, 0.7097], ["O", 0.3355, 0.0391, 0.3467], ["O", 0.5874, 0.209, 0.9818], ["Mg", 0.6365, 0.3496, 0.0711], ["O", 0.467, 0.3649, 0.1498], ["Ca", 0.1867, 0.3608, 0.8685], ["O", 0.8093, 0.385, 0.7765], ["Mg", 0.5056, 0.6019, 0.0028], ["O", 0.5694, 0.4525, 0.9355], ["O", 0.5849, 0.0798, 0.2558], ["O", 0.4458, 0.6057, 0.158], ["O", 0.2069, 0.0222, 0.5863], ["O", 0.208, 0.9787, 0.1108], ["O", 0.928, 0.6391, 0.6864], ["O", 0.1194, 0.2186, 0.0057], ["Mg", 0.0808, 0.5978, 0.7559], ["O", 0.4259, 0.6541, 0.846], ["Mg", 0.6096, 0.8442, 0.0843], ["O", 0.0386, 0.948, 0.9407], ["Mg", 0.6752, 0.9242, 0.8706], ["Mg", 0.1796, 0.8533, 0.944], ["Mg", 0.5382, 0.4808, 0.2572], ["O", 0.8183, 0.9799, 0.3528], ["Ca", 0.2098, 0.166, 0.4311], ["O", 0.8459, 0.5999, 0.2989], ["O", 0.5092, 0.9721, 0.9298], ["O", 0.0929, 0.5441, 0.9227], ["O", 0.0629, 0.8898, 0.288], ["O", 0.6186, 0.264, 0.6361], ["Mg", 0.4308, 0.2951, 0.9945], ["Mg", 0.038, 0.931, 0.1129], ["Ca", 0.4179, 0.8728, 0.787], ["O", 0.1324, 0.7584, 0.8049], ["Mg", 0.2257, 0.9228, 0.2745], ["O", 0.2446, 0.7226, 0.0296], ["Ca", 0.8145, 0.9808, 0.658], ["Mg", 0.0487, 0.0739, 0.61], ["Mg", 0.1024, 0.632, 0.0689], ["O", 0.2284, 0.5316, 0.7032], ["O", 0.3085, 0.7953, 0.6301], ["O", 0.5426, 0.8593, 0.4089], ["Mg", 0.7926, 0.9736, 0.1837], ["Mg", 0.692, 0.6444, 0.2104], ["Mg", 0.8401, 0.7275, 0.0075], ["O", 0.4578, 0.8856, 0.1337], ["Mg", 0.3251, 0.4066, 0.4446], ["O", 0.2446, 0.2659, 0.2616], ["Mg", 0.1306, 0.081, 0.8976], ["Mg", 0.4469, 0.3037, 0.6506], ["Mg", 0.3576, 0.7488, 0.155], ["O", 0.9794, 0.7554, 0.1066], ["Ca", 0.2027, 0.6389, 0.3693], ["Mg", 0.1294, 0.416, 0.5927], ["O", 0.7079, 0.9876, 0.0381], ["O", 0.8012, 0.2759, 0.0908], ["Mg", 0.1733, 0.8714, 0.6773], ["Mg", 0.6583, 0.3309, 0.4782], ["O", 0.7118, 0.4788, 0.5484], ["O", 0.3954, 0.2687, 0.815], ["O", 0.9958, 0.902, 0.6476]]}, "run_times": ["r²SCAN and HSE06 on the channel's crystal in our DFT code (8 atoms): 8 s on 16 vCPUs (Intel Xeon).", "melt, quench and vibrations of the glass with PET-MAD, 6 runs (130 atoms): 2,389 to 3,656 s each on 4 vCPUs (AMD EPYC).", "r²SCAN relaxation of the glass in our DFT code, 6 runs (130 atoms): 219 to 812 s each on 16 vCPUs (Intel Xeon).", "levels of the glass in our DFT code, once with HSE06 and twice with dielectric-dependent PBE0, 6 runs (130 atoms): 384 to 831 s each on 16 vCPUs (Intel Xeon).", "melt and quench of the insulator on the channel with PET-MAD, 10 runs (300 atoms): 843 to 1,859 s each on 16 vCPUs (AMD EPYC, Intel Xeon).", "r²SCAN relaxation of the stack in our DFT code, 10 runs (396 atoms): 159 to 641 s each on 16 vCPUs (Intel Xeon)."]}